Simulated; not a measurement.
{"formula": "TiNb2P", "space_group": "Cmcm", "property": "relaxed structure and formation energy", "method": {"name": "r²SCAN", "program": "dft", "known_error": "On compounds other than oxides and halides in our tests, it missed measured formation enthalpies by 0.06 eV per atom and volumes by 1.6% on average. Its competing phases and elements may have used any of our builds. Put on one zero, their energies agreed within 0.13 meV per atom in nine of ten, but about one magnetic run in fifty ended in another state."}, "notes": ["A learned potential took the relaxation's first steps, and DFT finished it. No distortion of lower symmetry was looked for, except any that an order of spins or orbitals brings, so the crystal may be unstable against one.", "The hull is built from a list of measured and predicted phases of these elements, in the same method. Most of those were relaxed by a learned potential and then loosely by DFT, which in a few left the potential's cell as it was.", "In our tests the cohesive energies of 22 transition metals missed by 0.4 eV per atom on average, and a compound carries its elements' errors in proportion.", "The states at the Fermi level are averaged over about 0.1 eV.", "The formation energy is relative to ω-Ti (lower in r²SCAN than its usual form), bcc Nb and black P (measured enthalpies usually start from red P or else from white P, which lies higher).", "Our list of phases has no other structure of this formula, so none was compared."], "structure": {"cell": {"a": 3.426, "b": 9.601, "c": 7.976}, "sites": [["Ti", "4c", 0, 0.0439, 0.25], ["Nb", "8f", 0, 0.3559, 0.0541], ["P", "4c", 0, 0.7513, 0.25]], "relaxed_in": "r²SCAN", "before_relaxation": {"source": "a calculated one from the Alexandria database", "space_group": "Cmcm", "cell": {"a": 3.435, "b": 9.635, "c": 7.998}, "sites": [["Ti", "4c", 0, 0.0439, 0.25], ["Nb", "8f", 0, 0.3569, 0.0546], ["P", "4c", 0, 0.7505, 0.25]]}}, "values": {"formation_energy_eV_per_atom": -0.766, "energy_above_hull_meV_per_atom": 56, "cohesive_energy_eV_per_atom": 6.0, "band_gap_eV": 0.0, "states_at_fermi_level_per_eV_per_atom": 0.52, "unenhanced_sommerfeld_coefficient_mJ_per_K2_per_mol_of_atoms": 1.21, "density_g_per_cm3": 6.7, "volume_Å3_per_atom": 16.4, "magnetic_order": "none", "dimensions_of_bonding": 3, "is_polar": false, "nearest_neighbours_Å": {"Nb–P": 2.53, "Ti–P": 2.63}, "neighbours": {"Ti": "3 P (2 at 2.63 and 1 at 2.81 Å), 10 Nb (4 at 2.94, 4 at 3.12 and 2 at 3.38 Å) and 2 Ti at 3.43 Å", "Nb": "3 P (2 at 2.53 and 1 at 2.63 Å), 6 Nb at 2.80 to 3.43 Å and 5 Ti (2 at 2.94, 2 at 3.12 and 1 at 3.38 Å)", "P": "6 Nb (4 at 2.53 and 2 at 2.63 Å) and 3 Ti (2 at 2.63 and 1 at 2.81 Å)"}, "lowest_mixture_of_other_formulas": [{"formula": "TiNbP", "space_group": "Pnma", "share_of_atoms": 0.75, "formation_energy_eV_per_atom": -1.097, "structure_is_by_analogy": true}, {"formula": "Nb", "share_of_atoms": 0.25}], "energy_above_that_mixture_meV_per_atom": 56}, "notes_on_the_results": {"notes": ["Through its 3 P, Ti shares edges with 2 Nb, and corners with 6 Ti (Ti–P–Ti 81 to 139°) and 14 Nb. Through its 3 P, Nb shares edges with 1 Ti and 3 Nb, and corners with 7 Ti and 9 Nb (Nb–P–Nb 85 to 136°).", "No lower state came from starting with parallel or opposed spins."]}, "run_times": {"relaxation_and_ground_state": ["The learned potential PET-MAD, first guess at the structure, which DFT may not use (8 atoms): 14 s on 4 vCPUs (AMD EPYC).", "r²SCAN single point, 8 runs (8 atoms): from 8 s to 21 s (both of those: 240 k-points, spin-polarised, light settings) on 4 vCPUs (AMD EPYC), summing to 93 s.", "r²SCAN single point, 4 runs (16 atoms, spin-polarised, light settings): from 8 s (120 k-points) to 16 s (144 k-points) on 16 vCPUs (AMD EPYC), summing to 48 s.", "r²SCAN relaxation, 2 runs (8 atoms): 10 s (288 k-points, 7 steps) and 12 s (750 k-points, 4 steps) on 16 vCPUs (AMD EPYC).", "r²SCAN single point with band energies (8 atoms, 400 k-points, bands at 292 k-points): 9 s on 16 vCPUs (AMD EPYC).", "Together these used 28 vCPU-minutes."]}}